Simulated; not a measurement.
{"formula": "RbNaCu2F8", "space_group": "I-4", "property": "relaxed structure and formation energy", "method": {"name": "r²SCAN", "program": "dft", "known_error": "On oxides and halides in our tests, it missed measured formation enthalpies by 0.07 eV per atom and volumes by 1% on average. Its competing phases and elements may have used any of our builds. Put on one zero, their energies agreed within 0.13 meV per atom in nine of ten, but about one magnetic run in fifty ended in another state."}, "notes": ["A learned potential took the relaxation's first steps, and DFT finished it. No distortion of lower symmetry was looked for, except any that an order of spins or orbitals brings, so the crystal may be unstable against one.", "The hull is built from a list of measured and predicted phases of these elements, in the same method. Most of those were relaxed by a learned potential and then loosely by DFT, which in a few left the potential's cell as it was.", "In our tests the cohesive energies of 22 transition metals missed by 0.4 eV per atom on average, and a compound carries its elements' errors in proportion.", "A label such as Cu1 counts that element's sites, in the structure's order.", "The formation energy is relative to bcc Rb, bcc Na, fcc Cu and F₂ molecules.", "Our list of phases has no other structure of this formula, so none was compared.", "In our tests on oxides and fluorides of Cu or Ag that is beyond divalent, the gap in r²SCAN was typically 45 to 65% narrower than HSE06's, which may itself be too wide."], "structure": {"cell": {"a": 5.8, "c": 9.651}, "sites": [["Rb", "2a", 0, 0, 0], ["Na", "2c", 0, 0.5, 0.25], ["Cu", "2b", 0, 0, 0.5], ["Cu", "2d", 0, 0.5, 0.75], ["F", "8g", 0.0055, 0.3001, 0.4873], ["F", "8g", 0.1674, 0.2465, 0.7544]], "relaxed_in": "r²SCAN", "before_relaxation": {"source": "a calculated one from the Alexandria database", "space_group": "I-4", "cell": {"a": 5.882, "c": 10.074}, "sites": [["Rb", "2a", 0, 0, 0], ["Na", "2c", 0, 0.5, 0.25], ["Cu", "2b", 0, 0, 0.5], ["Cu", "2d", 0, 0.5, 0.75], ["F", "8g", 0.0107, 0.3007, 0.4853], ["F", "8g", 0.1577, 0.2388, 0.7556]]}}, "values": {"formation_energy_eV_per_atom": -2.1, "energy_above_hull_meV_per_atom": 79, "cohesive_energy_eV_per_atom": 3.49, "band_gap_eV": 1.54, "gap_is_direct": false, "least_direct_gap_eV": 1.62, "density_g_per_cm3": 3.96, "volume_Å3_per_atom": 13.53, "magnetic_order": "none", "dimensions_of_bonding": 3, "is_polar": false, "nearest_neighbours_Å": {"Cu–F": 1.75, "Na–F": 2.4, "Rb–F": 2.93}, "neighbours": {"Rb": "16 F at 2.93 to 3.45 Å", "Na": "8 F (4 at 2.40 and 4 at 2.57 Å)", "Cu1": "4 F at 1.75 Å [CuF₄ square]", "Cu2": "4 F at 1.76 Å [CuF₄ square]", "F1": "1 Cu at 1.75 Å, 1 Na at 2.57 Å and 2 Rb at 3.10 and 3.16 Å", "F2": "1 Cu at 1.76 Å, 1 Na at 2.40 Å and 2 Rb at 2.93 and 3.45 Å"}, "shortest_distances_of_other_pairs_Å": {"Rb–Na": 3.77, "Rb–Cu": 3.77, "Na–Cu": 3.77, "Cu–Cu": 3.77}, "lowest_mixture_of_other_formulas": [{"formula": "NaCuF4", "space_group": "Cmc2_1", "share_of_atoms": 0.5, "formation_energy_eV_per_atom": -2.153, "structure_is_from": "our own calculations"}, {"formula": "RbCuF4", "space_group": "P-62m", "share_of_atoms": 0.5, "formation_energy_eV_per_atom": -2.205, "structure_is_from": "our own calculations"}], "energy_above_that_mixture_meV_per_atom": 79}, "notes_on_the_results": {"notes": ["Through its 8 F, Na shares corners with 8 Cu. Through its 4 F, each Cu shares corners with 4 Na. That count leaves out Rb.", "No moments survive from a start with parallel spins.", "The band gap is indirect, from the zone-boundary point k = (0, 0, 1) to the zone-boundary point k = (0.5, 0.5, 0.5). The least direct gap lies at the zone-boundary point k = (0.5, 0.5, 0.5). Here k is in the reciprocal axes of the conventional cell."]}, "run_times": {"relaxation_and_ground_state": ["The learned potential PET-MAD, first guess at the structure, which DFT may not use (12 atoms): 10 s on 4 vCPUs (AMD EPYC).", "r²SCAN single point, 2 runs (12 atoms): 17 s (4×4×4 k-mesh, spin-polarised) and 23 s (245 k-points) on 4 vCPUs (Intel Xeon).", "r²SCAN relaxation (12 atoms, 4×4×4 k-mesh, 6 steps): 19 s on 4 vCPUs (Intel Xeon).", "r²SCAN single point with band energies, 2 runs (12 atoms, 4×4×4 k-mesh): 11 s (bands at 7 k-points) and 22 s (bands at 64 k-points) on 4 vCPUs (Intel Xeon).", "Together these used 6.8 vCPU-minutes."]}}